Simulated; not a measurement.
{"formula": "TlSrBr2Cl", "space_group": "Cmcm", "property": "refractive index and optical absorption", "method": {"name": "r²SCAN+rVV10 by independent particles, moved to HSE06's gap, without excitons, local fields, phonons or spin–orbit coupling", "program": "dft", "known_error": "In our tests on 54 crystals with direct gaps over 1.2 eV, it missed the refractive index measured below the gap by 3% on average, while Abbe numbers were about a quarter too high, and absorption near the edge was often only half the measured."}, "notes": ["If p, d or f levels of Tl form a band edge, spin–orbit coupling mixes them, which can brighten a weak or forbidden transition, though not one that parity forbids, and can shrink the spread between polarisations.", "The onsets share the error of HSE06's gap. In our tests on ten halides of Tl or Pb, HSE06 without spin–orbit coupling missed the measured gap by 0.3 eV on average, either way.", "In our tests on five halides of Tl or Pb, HSE06's gap with the coupling was 0.4 to 1.0 eV narrower than the measured one.", "Coordinates of k are in the reciprocal axes of the conventional cell.", "The remaining notes are on the crystal's structure and ground state.", "Without spin–orbit coupling, the gap in r²SCAN+rVV10 of a halide of Tl or Pb is typically about 10% too narrow.", "With spin–orbit coupling a gap in r²SCAN+rVV10 is usually too narrow, so it needn't be nearer the real one than the gap without."], "caution": "Some of these results are doubtful; see the notes after them.", "values": {"refractive_index_at_long_wavelengths": 1.9, "electronic_permittivity": 3.6, "refractive_index_at_589_nm": 1.95, "refractive_index_at_589_nm_by_polarisation": {"along a": 1.96, "along b": 1.94, "along c": 1.95}, "birefringence_at_long_wavelengths": 0.017, "birefringence_at_589_nm": 0.019, "abbe_number": 26, "onset_of_direct_absorption_at_1_per_μm_eV": 4.98, "onset_above_band_gap_eV": 0.41, "onset_of_direct_absorption_at_10_per_μm_eV": 5.44, "direct_absorption_at_589_nm_per_μm": 0, "efficiency_of_an_ideal_solar_cell_0.5_μm_thick_by_direct_absorption_percent": 0.0}, "structure": {"cell": {"a": 4.438, "b": 14.143, "c": 10.546}, "sites": [["Tl", "4c", 0, 0.2637, 0.25], ["Sr", "4a", 0, 0, 0], ["Br", "8f", 0, 0.3591, 0.5567], ["Cl", "4c", 0, 0.9228, 0.25]], "relaxed_in": "r²SCAN+rVV10", "starting_structure": "a calculated one, made by putting other elements into a structure from the Materials Project or the Crystallography Open Database and relaxing it with the learned potential PET-OMat"}, "ground_state": {"method": "r²SCAN+rVV10", "program": "dft", "energy_above_hull_meV_per_atom": 51, "magnetic_order": "none"}, "notes_on_the_results": {"notes": ["Every transition is moved up by 0.53 eV, which makes the least direct gap 4.90 eV, as in HSE06. The band gap in HSE06 is 4.57 eV, and without phonons nothing is absorbed between the two.", "The transition across r²SCAN+rVV10's least direct gap, at a point near k = (0, 0.83, 0), is weak: its Kane energy 2|p|²/m is 0.22 eV, as a mean over polarisations (0.00 along a, 0.66 along b and 0.00 along c). The first transition at that point whose mean Kane energy is 1 eV or more lies 0.34 eV higher.", "Some polarisation reaches 1 per μm at 4.93 eV, and at 5.51 eV all of them do, a spread of 0.57 eV. By axis, it is first reached at 5.51 eV along a, 4.93 eV along b and 5.05 eV along c.", "Up to 12 eV, the mean ε₂, smoothed by 0.1 eV, has peaks of 7.7 at 6.6 eV and 3.7 at 9.9 eV.", "Spin–orbit coupling, which is left out, narrows the least direct gap by 0.22 eV, and may move the onsets by as much."]}, "run_times": {"this_property": ["HSE06 single point with band energies (10 atoms, 24 k-points, bands at 4 k-points): 18 s on 16 vCPUs (AMD EPYC).", "r²SCAN+rVV10 single point with independent-particle optics (10 atoms, 81 k-points, 112 bands, k·p interpolation between the k-points): 92 s on 4 vCPUs (Intel Xeon).", "r²SCAN+rVV10 single point with independent-particle optics (10 atoms, 81 k-points, 1 k-point for the optics, 38 empty bands): 41 s on 4 vCPUs (Intel Xeon).", "Together these used 14 vCPU-minutes."]}}